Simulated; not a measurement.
{"formula": "ZrMnPt2", "space_group": "I4/mmm", "property": "optical response and colour of a metal", "method": {"name": "r²SCAN", "program": "dft", "known_error": "In our tests on 21 metals, its reflectance near 633 nm missed the measured one by 4 percentage points in the median, but by 19 to 28 in copper, TiN and AuAl₂, and in an earlier test by 38 in VN."}, "notes": ["The spectrum is that of independent particles, without local fields or spin–orbit coupling. The free electrons' damping isn't calculated, but taken as 0.1 eV. The transitions between bands are smeared by 0.1 eV, and their lifetimes, which would smooth peaks and dips, are left out.", "A reflectance is a flat surface's at normal incidence, and the colour is that of its mirror reflection in daylight. They and ε are means over polarisations. The film is free-standing and has that mean ε, and the sunlight is AM1.5G. The sphere is far smaller than the wavelength, and a value for a range is a mean over photon energy.", "These are the figures of the magnetic order that is given, and can change much with that order. The plasma energy and colour can be far off if the moments are false.", "The lowest plasmon is taken as the first energy at which ε₁ rises through zero with an ε₂ under 2, or under 5 if that zero is sharp. The strongest peak of energy loss can lie far higher. Over 8 eV ε₁ often grazes zero, so the plasmon can be many eV wide, and another zero could have counted. Its energy hasn't been tested against measurement.", "The remaining notes are on the crystal's structure and ground state.", "r²SCAN can give a metal moments that are too large, or that the real one lacks, and can choose the wrong order."], "values": {"unscreened_plasma_energy_of_free_electrons_eV": 2.2, "least_unscreened_plasma_energy_over_polarisations_eV": 2.14, "polarisation_of_plasmon_and_onset": "none, as they are those of the mean ε", "lowest_plasmon_eV": 13.16, "interband_onset_eV": null, "reflectance_percent": {"450 nm": 49, "550 nm": 52, "633 nm": 61, "650 nm": 62}, "permittivity_at_633_nm": {"ε1": -4.8, "ε2": 24}, "interband_ε2": {"0.5 eV": 55, "0.75 eV": 34, "1 eV": 44, "1.25 eV": 42, "1.5 eV": 41, "2 eV": 22, "3 eV": 15, "5 eV": 12}, "plasmonic_quality_−ε1/ε2_at_633_nm": 0.2, "colour_CIELAB": {"L*": 78, "a*": 4, "b*": 5, "C*": 6}, "sunlight_absorbed_by_an_opaque_piece_percent": 42, "daylight_through_a_10_nm_film_percent": 23, "width_of_hyperbolic_range_eV": 0.0, "absorption_of_a_small_sphere_in_water_um2_per_um3": {"400 to 700 nm": 14, "700 to 1350 nm": 3.3}, "mean_interband_ε2_from_800_to_2500_nm": 41}, "structure": {"cell": {"a": 4.124, "c": 7.765}, "sites": [["Zr", "2a", 0, 0, 0], ["Mn", "2b", 0, 0, 0.5], ["Pt", "4d", 0, 0.5, 0.25]], "relaxed_in": "r²SCAN", "starting_structure": "a calculated one from the Alexandria database"}, "ground_state": {"method": "r²SCAN", "program": "dft", "energy_above_hull_meV_per_atom": 74, "magnetic_order": "antiferromagnetic"}, "notes_on_the_results": {"notes": ["The free electrons' plasma energy is 2.20 eV (2.1 across c and 2.3 along c). The mean ε₁ first rises through zero at 0.23 eV, but with an ε₂ of 109 that is too damped to count as a plasmon. The lowest zero that is sharp, or has little loss, is the plasmon at 13.16 eV.", "Up to 8 eV, the mean ε₂ of the transitions between bands has a local peak of 43 at 1.3 eV. It is already over 1 at 0.3 eV, the lowest energy that is looked at, so no onset is given. A clear window, in which it stays under 1 just above the plasmon, is looked for only where the plasmon lies under 5 eV.", "At 633 nm, depending on the polarisation, it reflects 59% across c and 64% along c, a contrast of 4 points by the unrounded values.", "The absorption of a small sphere of it in water has no strong, clear peak between 0.5 and 5 eV, but rises to 44 μm² per μm³ by 5 eV. The sphere's plasmon needs ε₁ near −3.5 and a small ε₂.", "From 3.16 eV to 5.16 eV, ε₁ is negative for one polarisation and positive for another, and that is the widest of several such stretches. But to count as hyperbolic it has to be larger in size than ε₂ in both, and no such range is 0.05 eV wide. Within that stretch it comes nearest at 4.64 eV, where ε is −1.7 + 11i across c and 4.0 + 16i along c."]}, "run_times": {"this_property": ["r²SCAN single point with independent-particle optics (8 atoms, 648 k-points, 324-point k-mesh for the optics, 145 bands, k·p interpolation between the k-points, spin-polarised): 4.6 min on 4 vCPUs (Intel Xeon)."]}}